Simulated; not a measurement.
{"formula": "Mo2N", "space_group": "I4_1/amd", "property": "the elastic constants, and the bulk, shear and Young's moduli", "method": {"name": "small strains, starting from the crystal as relaxed in BEEF-vdW", "program": "VASP 6.6.1", "run_in": "BEEF-vdW", "as_run": ["VASP strained the relaxed crystal, in BEEF-vdW."], "in_general": "The cell is strained slightly along each independent direction, its atoms are relaxed, and the elastic constants are read from the stresses, in the ground state's own method and magnetic order. The moduli are Hill's means for a dense polycrystal at 0 K. They say how a perfect crystal gives at first, and nothing of when it yields or breaks. Our DFT code, VASP or ABINIT gives the forces and stresses, and our own scripts fit the constants to them. Outside our DFT code they also relax the atoms, and they correct VASP's stress for its cutoff."}, "notes": ["VASP strained the relaxed crystal, in BEEF-vdW."], "caution": "Some of these results are doubtful; see the notes after them.", "values": {"bulk_modulus_in_GPa": 292, "shear_modulus_in_GPa": 91, "Young's_modulus_in_GPa": 247}, "structure": {"origin_choice": 2, "cell": {"a": 4.261, "c": 8.039}, "sites": [["Mo", "8e", 0, 0.25, 0.1365], ["N", "4a", 0, 0.75, 0.125]], "relaxed_in": "BEEF-vdW", "starting_structure": "a measured one from the Crystallography Open Database"}, "notes_on_the_results": {"notes": ["Elastic constants in GPa (atoms relaxed under strains of about 2%, x along a and y in the plane of a and b): C₁₁ = 533, C₁₂ = 129, C₁₃ = 233, C₃₃ = 374, C₄₄ = 48.6, C₆₆ = 147.", "A polycrystal, by Hill's mean: bulk modulus 292 GPa, shear modulus 90.8 GPa, Young's modulus 247 GPa, Poisson's ratio 0.36. The crystal is so anisotropic that the mean is only a rough guide, since Reuss's and Voigt's bounds put the shear modulus between 76.3 and 105 GPa.", "The constants are rough, as the different strains' results disagree by up to 54 GPa.", "A strain moves atoms by up to 0.08 Å, so a constant may depend on the strain's size."], "on_the_method": {"caveats": ["The constants are rough, as the different strains' results disagree by up to 54 GPa."]}}, "run_times": {"this_calculation": ["The learned potential PET-OMat, finite-difference Hessian to precondition DFT's relaxation, 5 runs (6 atoms): 9 to 10 s each on 4 vCPUs (Intel Xeon), summing to 47 s.", "VASP, BEEF-vdW relaxation in a fixed cell for the elastic constants, 5 runs (6 atoms, 16×16×16 k-mesh): from 5.0 min (2 steps) to 58 min (11 steps) on 16 vCPUs, summing to 2.3 h.", "VASP, BEEF-vdW single point for the elastic constants (6 atoms, 16×16×16 k-mesh): 3.7 min on 16 vCPUs (AMD EPYC).", "Together these used 38 vCPU-hours."]}}